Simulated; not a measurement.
{"formula": "Cu2MnSnS4", "space_group": "I-42m", "property": "lattice thermal conductivity", "of": {"temperature_K": 600}, "method": {"name": "the phonons' Boltzmann equation with three-phonon, four-phonon and isotope scattering but none by spins, and wave-like tunnelling between branches, on forces from r²SCAN", "program": "The DFT code, phono3py 4.13 and FourPhonon 1.3, with our own scripts for the force constants", "known_error": "In our tests near 300 K, some in PBEsol, crystals that were too anharmonic for this method or had imaginary modes came out at 0.3 to 4 times the measured value."}, "notes": ["The crystal is taken as perfectly ordered, and any mixing of its elements on one kind of site, as in a solid solution, would usually lower the conductivity, and greatly if their masses differ widely.", "Wavevectors q are in the reciprocal axes of the conventional cell.", "The values leave out spin–orbit coupling.", "The remaining notes are on the crystal's structure and ground state.", "r²SCAN can choose the wrong magnetic order, or give one to a crystal that really has none."], "caution": "Some of these results are doubtful; see the notes after them.", "values": {"conductivity_W_per_m_K": null}, "structure": {"cell": {"a": 5.485, "c": 10.806}, "sites": [["Cu", "4d", 0, 0.5, 0.25], ["Mn", "2a", 0, 0, 0], ["Sn", "2b", 0, 0, 0.5], ["S", "8i", 0.2482, 0.2482, 0.1349]], "relaxed_in": "r²SCAN", "starting_structure": "a calculated one from the Materials Project"}, "ground_state": {"method": "r²SCAN", "program": "dft", "energy_above_hull_meV_per_atom": 8, "magnetic_order": "antiferromagnetic"}, "notes_on_the_results": {"notes": ["The conductivity isn't settled, since in displacements as large as thermal motion's at 600 K the cubic forces are 31.5% of the harmonic ones, and we trust force constants of the lattice at rest only up to 30%. Its phonons' widths are on average 5.6% of their frequencies. The fitted force constants give no imaginary phonon.", "The solution itself came to 2.86 W/(m K), as a mean over directions. That and the figures below may be far off, and count as no values. In our tests, crystals that were too anharmonic mostly came out at 0.4 to 0.9 times their measured conductivities, but CuI at 4 times. The force constants were fitted to the forces in 68 randomly displaced supercells, without the long-range forces of Born charges, which couldn't be calculated.", "By direction, the solution came to 2.90 W/(m K) in the plane of a and b, and 2.78 along c.", "The forces are those of the antiferromagnetic state that was calculated, at 0 K. Its spins then have less symmetry than the crystal, so the fit averages the force constants over their domains, and misses the harmonic forces by 1.1%. Heat that the spins carry is left out, and so is their scattering of phonons. That scattering would lower the lattice's part, above all where the spins are disordered. In our test at 300 K, MnF₂, MnO and MnTe, and NiO and Fe₂O₃ with a U, came out at 0.7 to 1.4 times their measured conductivities, but Cr₂O₃ at 3.4 times.", "The heat capacity is 1.99 MJ/(m³ K). In displacements as large as classical thermal motion's, the cubic forces are 31% of the harmonic ones. The strongest bonds set that figure, which says little of a loosely held atom. Over all the modes, most of which carry little heat, the phonons' widths are on average 5.6% of their frequencies, and would be 3.3% without four-phonon scattering. Four-phonon collisions make 34% of the scattering of those that carry the heat.", "Half of the heat is carried by phonons below 36 cm⁻¹, and nine tenths below 68, in a spectrum that reaches 353 and whose widest gap runs from 164 to 236. Half is carried by free paths of over 56 nm, in modes that hold 0.49% of the heat capacity. Half is carried by phonons that are faster than 2.4 km/s, and half by those that live longer than 23 ps. These medians follow whichever modes still carry the heat, so more scattering can raise them.", "By frequency, in steps of 20 cm⁻¹ from zero, the shares of the heat are 15, 43, 29, 5, 2 and 3%, with 2% above 120. By branch, counted from the lowest at each wavevector, the first 6 carry 34, 34, 22, 1, 1 and 1%, and the other 18 together 7%.", "These are the 8 modes with the largest shares of the heat on this mesh of 1,210 wavevectors, each with its number of equivalent wavevectors, its frequency, speed and lifetime, and their joint share: branch 3 at q = (1/11, 0, 0), ×4, 25 cm⁻¹, 4.5 km/s, 51 ps, 5.6%; branch 2 at q = (1/11, 0, 0), ×4, 16 cm⁻¹, 2.9 km/s, 98 ps, 4.5%; branch 3 at q = (1/11, 0, 1/5), ×8, 41 cm⁻¹, 4.6 km/s, 21 ps, 4.5%; branch 2 at q = (1/11, 0, 1/5), ×8, 24 cm⁻¹, 2.8 km/s, 49 ps, 3.8%; branch 3 at q = (1/11, 1/11, 0), ×4, 40 cm⁻¹, 4.8 km/s, 30 ps, 3.3%; branch 3 at q = (0, 0, 1/5), ×2, 28 cm⁻¹, 4.5 km/s, 50 ps, 3.3%; branch 1 at q = (1/11, 0, 1/5), ×8, 15 cm⁻¹, 1.9 km/s, 85 ps, 3.1%; branch 1 at q = (1/11, 0, 0), ×4, 15 cm⁻¹, 2.7 km/s, 70 ps, 2.8%. The modes nearest Γ also stand for the longer waves that the mesh misses, so their shares, and those of the lowest frequencies, depend on the mesh. The four-phonon rates are sampled at random, so the lifetime and share of a mode that is scattered mostly that way can be far off.", "It would be 53% higher without four-phonon scattering, the same with one isotope of each element, and the same by relaxation times, which treat every collision as resisting the flow. Tunnelling between modes gives 7% of it, or 0.19 W/(m K), which is left out of the shares of the heat above. Our own correction for the longest sound waves, which phono3py's mesh samples poorly, gives 15% of the conductivity. In grains of 100 nm, whose walls scatter every phonon, it is 1.77 W/(m K), or 62% as much. Of the heat in those grains, tunnelling aside, half is carried below 42 cm⁻¹ and nine tenths below 90, and the lowest three branches carry 83%. With the bulk crystal's tunnelling, the conductivity within such a grain is 1.83 W/(m K) along a, 1.83 along b and 1.65 along c. Tunnelling isn't calculated again for the mean values without four-phonon scattering, with one isotope of each element and in grains, but is held at 0.19 W/(m K).", "By the fitted force constants, the lowest optical mode at Γ is 72 cm⁻¹, moving the atoms mostly perpendicular to c, with 47% of its kinetic energy on Cu, 18% on Sn, 18% on S and 17% on Mn; and the lowest mode of the waves that double the cell, at q = (1/2, 1/2, 0), is 54 cm⁻¹, moving the atoms mostly perpendicular to c, with 77% of its kinetic energy on Cu and 23% on S.", "At 600 K its phonons are strongly damped. Heat then also shifts their frequencies, which is left out, and can change the value by a third or more.", "A separate calculation of its harmonic spectrum, by frozen waves, found no imaginary mode at its own wavevectors.", "The remaining notes are on the crystal's structure and ground state.", "Without a U, the gap in r²SCAN of a compound with moments on an open d shell can be several times too narrow."]}, "run_times": {"this_property": ["Drawing of randomly displaced supercells: 2 s on 4 vCPUs (Intel Xeon).", "r²SCAN single point, 72 runs (spin-polarised): from 20 s (48 atoms, 6 k-points) to 2.0 min (80 atoms, 6 k-points) on 16 vCPUs, summing to 56 min.", "PBEsol+U single point, 4 runs (16 atoms, spin-polarised): from 9 s (30 k-points) to 10 s (24 k-points, light settings) on 4 vCPUs (AMD EPYC), summing to 38 s.", "PBEsol+U single point, 2 runs (16 atoms, spin-polarised): 14 s (120 k-points) and 17 s (160 k-points) on 16 vCPUs (AMD EPYC).", "PBEsol+U search for the lowest filling of the orbitals, 2 runs (16 atoms, spin-polarised, light settings): 11 s (15 k-points) and 16 s (12 k-points) on 4 vCPUs (AMD EPYC).", "PBEsol+U relaxation (16 atoms, 64 k-points, spin-polarised, 5 steps): 17 s on 16 vCPUs (AMD EPYC).", "PBEsol+U single point with band energies, 2 runs (16 atoms, 120 k-points, spin-polarised): 8 s (bands at 5 k-points) and 44 s (bands at 141 k-points) on 16 vCPUs (AMD EPYC).", "phono3py and FourPhonon, phonon Boltzmann transport with three-phonon scattering and randomly sampled four-phonon processes, after a fit of force constants to given forces (8 atoms, 1,210 three-phonon q-points): 2.5 min on 16 vCPUs (Intel Xeon).", "Together these used 16 vCPU-hours."]}}